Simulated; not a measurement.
{"formula": "Mn3Pd4Al", "space_group": "I4/mmm", "property": "plasma frequency and Fermi velocity", "method": {"name": "r²SCAN", "program": "The DFT code and BoltzTraP2 26.3.1", "known_error": "In our tests on 28 metals, its plasma frequencies missed the measured ones by 13% in the median and were mostly too high, most of all in the magnets Fe and FeSn, at 1.7 and 2.6 times the measured."}, "notes": ["BoltzTraP2 interpolated the bands from 161 irreducible k-points. The sums over the Fermi surface are at 300 K, without spin–orbit coupling. The plasma frequency is Drude's, unscreened. All electrons are taken to have one mean free path λ, which isn't calculated. Correlations that make electrons heavier are left out.", "These are the figures of the magnetic order that is given, and can change much with that order.", "The remaining notes are on the crystal's structure and ground state.", "r²SCAN can give a metal moments that are too large, or that the real one lacks, and can choose the wrong order.", "r²SCAN's large moments on Mn made several metals' volumes over 5% too large in our tests."], "caution": "The crystal's structure or ground state is in some doubt; see the notes after the results.", "structure": {"cell": {"a": 4.059, "c": 14.254}, "sites": [["Mn", "2a", 0, 0, 0], ["Mn", "4e", 0, 0, 0.2503], ["Pd", "8g", 0, 0.5, 0.1207], ["Al", "2b", 0, 0, 0.5]], "relaxed_in": "r²SCAN", "starting_structure": "a calculated one from the Alexandria database"}, "values": {"plasma_frequency_eV": 4.01, "rms_fermi_velocity_1e5_m_per_s": 5.5, "resistivity_times_mean_free_path_1e-16_ohm_m2": 18.0, "lowest_plasma_frequency_eV": 3.88, "highest_plasma_frequency_eV": 4.07, "resistivity_times_mean_free_path_along_best_axis_1e-16_ohm_m2": 17.6, "resistivity_times_mean_free_path_along_worst_axis_1e-16_ohm_m2": 18.3, "spin_polarisation_of_current_percent": 31}, "ground_state": {"method": "r²SCAN", "program": "dft", "energy_above_hull_meV_per_atom": 28, "magnetic_order": "ferrimagnetic", "kind_of_order_is_decided_in_this_method": false}, "notes_on_the_results": {"notes": ["The plasma frequency is 4.07 eV in the ab plane and 3.88 along c, with a root mean square of 4.01.", "The resistivity times λ is 18.3 × 10⁻¹⁶ Ω m² in the ab plane and 17.6 along c, with a harmonic mean of 18.0.", "The mean plasma frequency is 3.24 eV for the majority spin and 2.35 eV for the minority spin, which add in squares. In these sums the two spins have 0.19 and 0.10 states per eV and atom, with root-mean-square velocities of 5.53 and 5.45 × 10⁵ m/s. With one relaxation time, the current's spin polarisation is 31%, in favour of the majority spin.", "The remaining notes are on the crystal's structure and ground state.", "The magnetic order is undecided, since most of the net moment is that of Mn spins, alone or in chains or layers, on which the other spins' couplings largely cancel, and no order was obtained that differs only in that these alternate.", "In its magnetic order, a distortion shifts atoms by up to 0.02 Å, which is averaged out in the structure that is given."]}, "run_times": {"this_property": ["r²SCAN single point with band energies, 3 runs (8 atoms, 784 k-points, spin-polarised): from 14 s (bands at 161 k-points) to 40 s (bands at 320 k-points) on 16 vCPUs, summing to 70 s.", "BoltzTraP2, band interpolation and Boltzmann transport, 2 runs (8 atoms, 10 bands): 9 s (87 irreducible k-points) and 10 s (161 irreducible k-points) on 4 vCPUs (AMD EPYC).", "Together these used 20 vCPU-minutes."]}}